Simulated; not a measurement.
{"formula": "Ba2TeS4", "space_group": "P2_1/m", "property": "electric field gradients and quadrupole couplings", "method": {"name": "r²SCAN+rVV10", "program": "dft", "known_error": "In our tests on 74 crystals, 83 quadrupole couplings of various elements lay typically 10% from the measured ones, and within 25% four times in five, though small ones can be far off."}, "notes": ["The gradients are for atoms at rest. Vzz is the tensor's principal value of largest size. A coupling is the size of eQVzz/h, for the isotope's tabulated quadrupole moment Q (Stone, IAEA, INDC(NDS)-0833, 2021). A site's number counts its element's sites in the structure's order.", "Spin–orbit coupling is left out, which can move the gradients at and beside Te. In our tests it moved some heavy elements' by next to nothing, and Bi's in Bi₂Se₃ by over half.", "The remaining notes are on the crystal's structure and ground state.", "The gap in r²SCAN+rVV10 is typically 20 to 30% too narrow, by our tests."], "structure": {"cell": {"a": 7.162, "b": 6.627, "c": 8.965, "beta": 108.8}, "sites": [["Ba", "2e", 0.096, 0.25, 0.4153], ["Ba", "2e", 0.727, 0.25, 0.9377], ["Te", "2e", 0.5358, 0.25, 0.3425], ["S", "2e", 0.1999, 0.25, 0.0945], ["S", "2e", 0.8107, 0.25, 0.6142], ["S", "4f", 0.3143, 0.0132, 0.7531]], "relaxed_in": "r²SCAN+rVV10", "starting_structure": "a calculated one from the Alexandria database"}, "values": {"sites": {"Ba1": {"Vzz_1e21_V_per_m2": -8.82, "asymmetry": 0.34, "isotope": "137Ba", "quadrupole_coupling_size_MHz": 50.3, "highest_NQR_line_MHz": 25.7}, "Ba2": {"Vzz_1e21_V_per_m2": -1.62, "asymmetry": 0.34, "isotope": "137Ba", "quadrupole_coupling_size_MHz": 9.25, "highest_NQR_line_MHz": 4.71}, "Te": {"Vzz_1e21_V_per_m2": -32.7, "asymmetry": 0.2}, "S1": {"Vzz_1e21_V_per_m2": 9.03, "asymmetry": 0.22, "Vzz_axis": "towards a neighbouring Te", "isotope": "33S", "quadrupole_coupling_size_MHz": 15.2, "highest_NQR_line_MHz": 7.64}, "S2": {"Vzz_1e21_V_per_m2": 10.2, "asymmetry": 0.32, "Vzz_axis": "towards a neighbouring Te", "isotope": "33S", "quadrupole_coupling_size_MHz": 17.0, "highest_NQR_line_MHz": 8.67}, "S3": {"Vzz_1e21_V_per_m2": 22.3, "asymmetry": 0.04, "Vzz_axis": "towards a neighbouring Te", "isotope": "33S", "quadrupole_coupling_size_MHz": 37.5, "highest_NQR_line_MHz": 18.7}}}, "ground_state": {"method": "r²SCAN+rVV10", "program": "dft", "energy_above_hull_meV_per_atom": 59, "magnetic_order": "none"}, "notes_on_the_results": {"notes": ["By Löwdin's projections, S1's p orbital along the axis of Vzz holds 1.44 electrons, and the two across it 1.68 each on average; S2's p orbital along the axis of Vzz holds 1.40 electrons, and the two across it 1.68 each on average; S3's p orbital along the axis of Vzz holds 1.14 electrons, and the two across it 1.72 each on average. These counts move charge from anions to cations, so they compare only between sites with like neighbours, and to about 0.03 electron. In our tests such counts followed large changes of a gradient, but not always those of about 10%."]}, "run_times": {"this_property": ["r²SCAN+rVV10 single point with electric field gradients (14 atoms, 96 k-points): 11 s on 16 vCPUs (AMD EPYC).", "r²SCAN+rVV10 single point (14 atoms, 96 k-points): 13 s on 16 vCPUs (AMD EPYC).", "Together these used 6.4 vCPU-minutes."]}}